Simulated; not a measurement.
{"formula": "Hf6FeIn2", "space_group": "P-62m", "property": "magnetic ground state among collinear orders", "method": {"name": "r²SCAN", "program": "dft", "known_error": "On metals of V to Ni other than oxides and halides in our tests, it told rightly whether a magnet has a net moment or is an antiferromagnet in 82 of 96, made strong magnets' net moments 14% too large on average, and gave moments to 13 of 22 that have no magnetic order. Its competing phases and elements may have used any of our builds. Put on one zero, their energies agreed within 0.13 meV per atom in nine of ten, but about one magnetic run in fifty ended in another state."}, "notes": ["The moments are spins alone, and a site's is that within a sphere whose radius is about 0.4 of its atom's shortest bond.", "A label such as Hf2 counts that element's sites, in the structure's order.", "The values with spin–orbit coupling rest on a further run, with no atom moved and the spins started along c. All the others leave it out.", "r²SCAN puts the magnetic metals Cr, Fe and Co too low in energy beside many of their compounds, so one that has been made can seem unstable, most of all where that element is among its competing phases.", "Plain r²SCAN's moments in the antiferromagnetic metals that we tested were about right where the measured ones are large, but 1 to 2 μB too high where those are about 2 μB or less. Plain r²SCAN also gives moments, small or large, to many metals that have no magnetic order."], "caution": "Some of these results are doubtful; see the notes after them.", "structure": {"cell": {"a": 8.038, "c": 3.354}, "sites": [["Hf", "3f", 0.3794, 0, 0], ["Hf", "3g", 0.7569, 0, 0.5], ["Fe", "1a", 0, 0, 0], ["In", "2d", "1/3", "2/3", 0.5]], "relaxed_in": "r²SCAN", "starting_structure": "a calculated one from the Alexandria database"}, "values": {"magnetic_order": "antiferromagnetic", "kind_of_order_is_decided_in_this_method": true, "net_moment_μB_per_formula_unit": 0.0, "site_moments_μB": {"Hf2": [0.08, -0.08], "Fe": [1.37, -1.37]}, "with_spin_orbit": {"sizes_of_spin_moments_μB": {"Fe": 1.35}}, "without_it_on_the_same_k_points": {"sizes_of_spin_moments_μB": {"Fe": 1.36}}, "list_of_orders": [{"order": "the ground state's order (spins opposed in none of the Fe–Fe pairs at 3.35 Å and 2/3 at 8.04 Å)", "energy_meV_per_magnetic_atom": -15.2}, {"order": "parallel spins", "energy_meV_per_magnetic_atom": 0}, {"order": "spins opposed in half of the Fe–Fe pairs at 3.35 Å and 2/3 at 8.04 Å (1.0 μB on Fe)", "energy_meV_per_magnetic_atom": 49}, {"order": "spins opposed in half of the Fe–Fe pairs at 3.35 Å and none at 8.04 Å (1.0 μB on Fe)", "energy_meV_per_magnetic_atom": 49}]}, "ground_state": {"method": "r²SCAN", "program": "dft", "energy_above_hull_meV_per_atom": 16}, "notes_on_the_results": {"notes": ["By their coarse meshes of k-points, the list's energies can be several meV off.", "Spins are parallel out to 6.71 Å, and opposed in 2/3 of the Fe–Fe pairs at 8.04 Å and in 2/3 at 8.71 Å. The spins form alternating (100) layers, 7.0 Å apart.", "This is the lowest state found from 11 collinear starts. The list's distances and energies, per Fe, are from rougher runs with fewer k-points, on the structure relaxed from parallel spins. With the full k-points, and relaxed only where that promised a gain, this state lies 14.9 meV per Fe below parallel spins. Relaxing this order promised next to no gain, so its structure is the one to which the parallel start relaxed. The list leaves out the state without moments, which lies at +59."]}}